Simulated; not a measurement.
{"formula": "MgMoTeO6", "space_group": "P2_12_12", "property": "point defect", "of": {"defect": "Mo vacancy"}, "method": {"name": "DD-RSH-CAM supercell at one k-point, with the atoms held where r²SCAN+rVV10 left them after a search in PBEsol, and corrected for its size", "program": "VASP 6.6.1, with our DFT code for the band gap and the permittivities, and pydefect 0.10.1 for the correction", "known_error": "This sort of defect wasn't checked systematically, but donors' levels deeper than 0.1 eV were 0.4 eV from measured ones on average, and anion vacancies' 0.2 eV."}, "notes": ["Charges from +2 to −6 were calculated, in a supercell of 72 atoms whose images lie 10.3 Å apart. There, at one mean-value k-point, away from Γ, VASP relaxed 66 defect structures with PBEsol, and then, with r²SCAN+rVV10, the best at each charge that the defect held. A relaxation stops, often at its first step in the second functional, once it is predicted to gain under 4 meV more in the first or 8 meV in the second, and that gain is counted. One that runs out of steps may have up to 50 meV left. The size correction (after Kumagai and Oba) uses a static permittivity of 6 to 21 by axis.", "Each charge's spin was chosen at a k-point that splits degenerate levels, and in PBEsol unless another came close there, so a higher one may be the true one. Only the nearest neighbours are listed, so longer bonds may be left out.", "The remaining notes are on the crystal's structure and ground state.", "In a wide-gap oxide of Ti, V, Nb, Ta, Mo or W, the gap in r²SCAN+rVV10 is typically 0 to 15% below the measured edge of absorption, by our tests."], "caution": "Some of these results are doubtful; see the notes after them.", "structure": {"cell": {"a": 5.02, "b": 5.255, "c": 8.816}, "sites": [["Mg", "2a", 0, 0, 0.0317], ["Mo", "2b", 0, 0.5, 0.6889], ["Te", "2b", 0, 0.5, 0.2465], ["O", "4c", 0.1492, 0.2831, 0.5721], ["O", "4c", 0.2233, 0.671, 0.1065], ["O", "4c", 0.2346, 0.1733, 0.2068]], "relaxed_in": "r²SCAN+rVV10", "starting_structure": "a measured one from the Crystallography Open Database"}, "values": {"host_band_gap_eV": 5.24, "stable_charges": [2, 0, -2, -6], "transition_levels": [{"charges": "+2/0", "above_valence_band_eV": 1.99, "below_conduction_band_eV": 3.25}, {"charges": "0/-2", "above_valence_band_eV": 2.2, "below_conduction_band_eV": 3.04}, {"charges": "-2/-6", "above_valence_band_eV": null, "below_conduction_band_eV": null}]}, "ground_state": {"method": "r²SCAN+rVV10", "program": "our DFT code", "energy_above_hull_meV_per_atom": 11, "magnetic_order": "none"}, "notes_on_the_results": {"notes": ["VASP then ran DD-RSH-CAM on ten of the defect's structures and on the perfect cell, with the atoms held. Those are the states that were stable in r²SCAN or might become so, and the hybrid hasn't tested any other charge. The valence-band top is the perfect cell's highest level, moved by r²SCAN's step from its k-point to the true top, and the gap of 5.2 eV is DD-RSH-CAM's by our DFT code. These values leave out spin–orbit coupling, which narrows the ground state's gap by 0.03 eV. DD-RSH-CAM's share of exact exchange falls from 100% at short range to 24% at long range, which is the inverse of the crystal's electronic permittivity, and is half way between at 0.4 Å. Where a band edge is made of d levels whose shell isn't full, DD-RSH-CAM's gap can be far too wide: by 1 to 3 eV in the monoxides from MnO to NiO (Liu et al., 2020, J. Phys.: Condens. Matter 32, 015502). In our tests it is 0.7 eV too wide in TiO₂, whose shell is empty, and in LiCoO₂, whose cobalt has no moment, it is 6.5 eV where HSE06 gives 4.2.", "A hybrid can put a charge's structures and spins in another order than r²SCAN+rVV10 does, and tends to favour bonds between anions. So any other one that r²SCAN+rVV10 had relaxed was to be repeated too, if by r²SCAN+rVV10's differences of energy it would come within 0.2 eV of being stable in DD-RSH-CAM, or within 0.8 eV where it has more such bonds than r²SCAN+rVV10's choice. None came so near.", "As the Fermi level rises through the gap, the defect's charge goes from +2 to 0, then −2, then −6. (+2/0) lies 1.99 eV above the valence-band top and 3.25 eV below the conduction-band bottom. It takes more than one electron at once (negative U), and there the charge +1 lies 0.32 eV higher. (0/−2) lies 2.20 eV above the valence-band top and 3.04 eV below the conduction-band bottom. It takes more than one electron at once (negative U), and there the charge −1 lies 0.22 eV higher.", "At a charge of −6, one O atom nearby moves 1.0 Å away from the site, and then has 1 Mo at 1.73 Å, while one other O atom moves 1.0 Å away from the site. At a charge of −2, with two unpaired electrons and 99% of the atoms' spin on two O, one O atom nearby moves 1.2 Å towards the site, and then has 1 O at 1.23 Å. At a charge of 0, one O atom nearby moves 1.5 Å, into the empty site, and then has 2 O at 1.39 to 1.49 Å, while one other O atom moves 1.4 Å towards the site, and 4 atoms have between them formed 3 O–O bonds of 1.39 to 1.49 Å. At a charge of +2, with two unpaired electrons and 78% of the atoms' spin on two O, one O atom nearby moves 1.5 Å, and then has 1 O at 1.23 Å, while one other O atom moves 1.5 Å, and 4 atoms have between them formed 2 O–O bonds of 1.24 Å.", "At a charge of −6, DD-RSH-CAM leaves a force of 4.1 eV/Å, net of any in the perfect cell, on an atom, so that state might gain up to some tenths of an eV by relaxing.", "At a charge of +2 and −4 at least one starting structure didn't settle, or rearranged the whole cell, and is left out. At a charge of −4 or above, the vacancy's holes can bond the anions around it in many ways. So further starting structures brought those anions together, or moved one towards the empty site. The most promising new structures, if any, were also relaxed in r²SCAN+rVV10, and count where it finds them clearly lower. A still lower one isn't ruled out. At a charge of −6 the correction for the cell's size is 4.1 eV. It takes the charge as a point, and hasn't been tested here at so high a charge, so what rests on that state is less sure than usual.", "Separate calculations, on this crystal or similar ones, suggest that, at a charge of −3, −4, −5 or −6, the vacancy may have a lower structure than this search found, in which an atom of another element has left its own site for the empty one. So the values that this is estimated to change most aren't given, and others may be off by some tenths of an eV. The other values and notes are for the structures that were found, which may persist behind a barrier that wasn't calculated."]}, "run_times": {"this_property": ["Our DFT code, r²SCAN DFPT permittivity and Born charges with their ground state (18 atoms, 48 k-points, further k-points of its own for the field's response): 19 s on 16 vCPUs (AMD EPYC).", "Our DFT code, RPA@r²SCAN dielectric matrix at one q-point with its ground state (18 atoms, 4 k-points, 970 empty bands, 150 eV screening cutoff): 47 s on 16 vCPUs (AMD EPYC).", "Our DFT code, DD-RSH-CAM single point (18 atoms, 24 k-points): 26 s on 16 vCPUs (AMD EPYC).", "Our DFT code, DD-RSH-CAM's screened stand-in single point with band energies (18 atoms, 24 k-points, bands at 6 k-points): 91 s on 16 vCPUs (AMD EPYC).", "Our DFT code, r²SCAN single point, 2 runs (18 atoms): 19 s (48 k-points) and 27 s (150 k-points) on 4 vCPUs (AMD EPYC).", "Our DFT code, r²SCAN single point with band energies (18 atoms, 48 k-points, bands at 72 k-points): 12 s on 16 vCPUs (AMD EPYC).", "Our DFT code, r²SCAN single point with band energies, 3 runs (18 atoms): from 19 s (48 k-points, bands at 27 k-points) to 22 s (72 k-points, bands at 4 k-points) on 4 vCPUs (AMD EPYC), summing to 63 s.", "Our DFT code, HSE06 single point with band energies (18 atoms, 24 k-points, bands at 6 k-points): 81 s on 16 vCPUs (AMD EPYC).", "Our DFT code, r²SCAN DFPT Γ-point phonons, permittivity and Born charges with their ground state (18 atoms, 48 k-points, further k-points of its own for the field's response): 58 s on 16 vCPUs (AMD EPYC).", "pydefect, finite-size charge corrections, 84 runs: 1 to 4 s each on 4 vCPUs, summing to 3.9 min.", "Its runs, timed or not, include those on the perfect crystal, and the semilocal search for the defect's structures."]}}